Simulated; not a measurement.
{"formula": "CaCu3Fe2Sb2O12", "space_group": "Pn-3", "property": "lattice thermal conductivity", "of": {"temperature_K": 300}, "method": {"name": "the phonons' Boltzmann equation with three-phonon, four-phonon and isotope scattering but none by spins, and wave-like tunnelling between branches, on forces from r²SCAN+U", "program": "The DFT code, phono3py 4.13 and FourPhonon 1.3, with our own scripts for the force constants", "known_error": "In our test of r²SCAN near 300 K on 44 crystals that are bonded in three dimensions, it lay typically 13% above single crystals' measured values and 50% above polycrystals', and one in ten was off by a factor of 2. None of those was a metal or a magnet, or held hydrogen."}, "notes": ["The crystal is taken as perfectly ordered, and any mixing of its elements on one kind of site, as in a solid solution, would usually lower the conductivity, and greatly if their masses differ widely.", "The conductivity is a mean over directions, for the perfect lattice as it is at 0 K, whether or not that survives to this temperature.", "The force constants were fitted to the forces in 36 randomly displaced supercells, with Born charges found by perturbation theory with PBEsol+U, on the crystal as relaxed in that, with a U of 7 eV on Cu and 3.5 eV on Fe.", "The forces are those of the ferrimagnetic state that was calculated, at 0 K. Heat that the spins carry is left out, and so is their scattering of phonons. That scattering would lower the lattice's part, above all where the spins are disordered. In our test at 300 K, MnF₂, MnO and MnTe, and NiO and Fe₂O₃ with a U, came out at 0.7 to 1.4 times their measured conductivities, but Cr₂O₃ at 3.4 times.", "The strongest bonds set the cubic forces' share, which says little of a loosely held atom.", "The carriers' medians are weighted by the heat that each mode carries, and that of the free path needn't be the product of the other two. These medians follow whichever modes still carry the heat, so more scattering can raise them.", "Branches are counted from the lowest at each wavevector.", "The phonons' mesh has 125 wavevectors, and a listed mode's share of the heat is that of all its equivalent wavevectors together. The modes nearest Γ also stand for the longer waves that the mesh misses, so their shares, and those of the lowest frequencies, depend on the mesh.", "Tunnelling between branches is in the conductivity, and is left out of the shares of the heat and of the medians.", "The heat capacity and the diffusivity too are the vibrations' alone.", "Wavevectors q are in the reciprocal axes of the conventional cell.", "The values leave out spin–orbit coupling.", "The remaining notes are on the crystal's structure and ground state.", "r²SCAN binds monovalent Cu in oxides too weakly against divalent Cu and the metal, by about 0.1 eV for each Cu atom in our test against measurement. So it makes Cu₂O unstable against CuO and Cu, though the real one is stable.", "r²SCAN+U can choose the wrong magnetic order, or give one to a crystal that really has none."], "caution": "The crystal's structure or ground state is in some doubt; see the notes after the results.", "values": {"conductivity_W_per_m_K": 8.2, "isotopically_pure_conductivity_W_per_m_K": 8.2, "conductivity_in_100_nm_grains_W_per_m_K": 5.1, "frequency_below_which_heat_is_carried_in_100_nm_grains_cm-1": {"50%": 86, "90%": 207}, "percent_of_heat_by_the_lowest_three_branches_in_100_nm_grains": 71, "lattice_thermal_diffusivity_mm2_per_s": 2.7, "isochoric_heat_capacity_MJ_per_m3_K": 3.01, "heat_carriers": {"median_free_path_nm": 60, "median_speed_km_per_s": 3.8, "median_lifetime_ps": 13, "percent_of_heat_capacity_that_carries_half_the_heat": 0.46}, "frequency_below_which_heat_is_carried_cm-1": {"50%": 75, "90%": 160}, "percent_of_heat_by_frequency_cm-1": {"0 to 50": 23, "50 to 75": 25, "75 to 100": 27, "100 to 125": 12, "125 to 150": 3, "150 to 175": 2, "175 to 200": 2, "200 to 225": 2, "over 225": 5}, "percent_of_heat_by_branch": {"1": 28, "2": 25, "3": 29, "4": 2, "5": 1, "6": 0, "7 to 120": 14}, "modes_that_carry_the_most_heat": [{"branch": 3, "at": "q = (1/5, 1/5, 0)", "equivalent_wavevectors": 12, "frequency_cm-1": 91, "speed_km_per_s": 6.7, "lifetime_ps": 14, "percent_of_heat": 12.0}, {"branch": 3, "at": "q = (1/5, 0, 0)", "equivalent_wavevectors": 6, "frequency_cm-1": 66, "speed_km_per_s": 7.1, "lifetime_ps": 17, "percent_of_heat": 10.0}, {"branch": 1, "at": "q = (1/5, 1/5, 0)", "equivalent_wavevectors": 12, "frequency_cm-1": 49, "speed_km_per_s": 3.8, "lifetime_ps": 29, "percent_of_heat": 8.2}, {"branch": 1, "at": "q = (1/5, 0, 0)", "equivalent_wavevectors": 6, "frequency_cm-1": 35, "speed_km_per_s": 3.8, "lifetime_ps": 45, "percent_of_heat": 7.7}, {"branch": 2, "at": "q = (1/5, 0, 0)", "equivalent_wavevectors": 6, "frequency_cm-1": 35, "speed_km_per_s": 3.8, "lifetime_ps": 42, "percent_of_heat": 7.2}, {"branch": 2, "at": "q = (1/5, 1/5, 0)", "equivalent_wavevectors": 12, "frequency_cm-1": 52, "speed_km_per_s": 3.9, "lifetime_ps": 17, "percent_of_heat": 5.1}, {"branch": 3, "at": "q = (1/5, 1/5, 1/5)", "equivalent_wavevectors": 8, "frequency_cm-1": 108, "speed_km_per_s": 6.2, "lifetime_ps": 9.8, "percent_of_heat": 4.3}, {"branch": 2, "at": "q = (2/5, 1/5, 1/5)", "equivalent_wavevectors": 24, "frequency_cm-1": 84, "speed_km_per_s": 3.4, "lifetime_ps": 8.3, "percent_of_heat": 2.9}], "heat_capacity_weighted_anharmonic_linewidth_percent_of_frequency": 1.7, "cubic_forces_at_classical_thermal_displacements_percent_of_harmonic": 15, "four_phonon_percent_of_heat_carrying_phonons_scattering": 6, "tunnelling_percent_of_conductivity": 9}, "structure": {"origin_choice": 2, "cell": {"a": 7.506}, "sites": [["Ca", "2a", 0.25, 0.25, 0.25], ["Cu", "6d", 0.25, 0.75, 0.75], ["Fe", "4b", 0, 0, 0], ["Sb", "4c", 0.5, 0.5, 0.5], ["O", "24h", 0.0554, 0.5753, 0.7524]], "relaxed_in": "r²SCAN+U (U = 2.5 eV on Fe)", "starting_structure": "a calculated one from the Materials Project"}, "ground_state": {"method": "r²SCAN+U", "program": "dft", "energy_above_hull_meV_per_atom": 21, "magnetic_order": "ferrimagnetic"}, "notes_on_the_results": {"notes": ["The conductivity would be 7% higher without four-phonon scattering, and unchanged in the relaxation-time approximation.", "Our own correction for the longest sound waves, which phono3py's mesh samples poorly, gives 19% of the conductivity.", "The grains' walls are taken to scatter every phonon. The conductivity in grains includes 0.70 W/(m K) of tunnelling, which was calculated again with the walls' scattering added to the modes' widths.", "Tunnelling isn't calculated again for the mean values without four-phonon scattering and with one isotope of each element, but is held at 0.70 W/(m K).", "By the fitted force constants, the lowest optical mode at Γ is 104 cm⁻¹, with 44% of its kinetic energy on Sb, 32% on O and 17% on Ca; and the lowest mode of the waves that double the cell, at X, is 81 cm⁻¹, moving the atoms mostly across the wavevector, with 37% of its kinetic energy on Sb, 24% on O, 22% on Cu and 14% on Fe. A mode can be low because its atoms are heavy, so these shares needn't show which atom is held most loosely.", "A separate calculation of its harmonic spectrum, by frozen waves, found no imaginary mode at its own wavevectors.", "The remaining notes are on the crystal's structure and ground state.", "The crystal has moments on Cu, which has no U, and in our tests on such compounds the gap in r²SCAN+U was typically a third of HSE06's."]}, "run_times": {"this_property": ["Drawing of randomly displaced supercells: 3 s on 4 vCPUs (Intel Xeon).", "r²SCAN+U single point, 40 runs (spin-polarised): from 60 s (120 atoms, 6 k-points) to 6.0 min (200 atoms, 12 k-points) on 16 vCPUs (AMD EPYC), summing to 75 min.", "PBEsol+U single point, 2 runs (40 atoms, 3×3×3 k-mesh, spin-polarised): 20 to 27 s each on 4 vCPUs (AMD EPYC).", "PBEsol+U single point (40 atoms, 5×5×5 k-mesh, spin-polarised): 17 s on 16 vCPUs (AMD EPYC).", "PBEsol+U search for the lowest filling of the orbitals (40 atoms, 2×2×2 k-mesh, spin-polarised, light settings): 2.0 min on 4 vCPUs (AMD EPYC).", "PBEsol+U relaxation (40 atoms, 3×3×3 k-mesh, spin-polarised, 5 steps): 9 s on 16 vCPUs (AMD EPYC).", "PBEsol+U single point with band energies, 2 runs (40 atoms, 5×5×5 k-mesh, spin-polarised): 11 s (bands at 2 k-points) and 26 s (bands at 16 k-points) on 16 vCPUs (AMD EPYC).", "PBEsol+U DFPT permittivity and Born charges with their ground state (40 atoms, 32 k-points, further k-points of its own for the field's response, spin-polarised): 55 s on 16 vCPUs (AMD EPYC).", "phono3py and FourPhonon, phonon Boltzmann transport with three-phonon scattering and randomly sampled four-phonon processes, after a fit of force constants to given forces (40 atoms, 125 three-phonon q-points): 3.2 min on 16 vCPUs (AMD EPYC).", "Together these used 22 vCPU-hours."]}}